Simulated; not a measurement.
{"title": "H₂O(g) → OH* + H*, at a threefold atom at the trench's edge and the dimer atom that it bears (bare In and bare As) on InAs(001)-β2(2×4)", "sort": "dissociative adsorption", "process": "epitaxy on InAs from the vapour, or its doping, pretreatment or contamination", "equation": "H₂O(g) → OH* + H*", "surface": "InAs(001)-β2(2×4): two As dimers on top and one in a trench. It is clean. The site is a threefold atom at the trench's edge and the dimer atom that it bears (In and As), which are bare. In the equation, * marks a group on the surface.", "molecules": ["water"], "series": [{"series": "dissociative adsorption, as the crystal changes (reaction: H₂O(g) → OH* + H*; face: (001)-β2(2×4); cover of the other sites: none; site: a threefold atom at the trench's edge and the dimer atom that it bears)", "what_changes": "the crystal", "here": "InAs, at a threefold atom at the trench's edge and the dimer atom that it bears (bare In and bare As)"}, {"series": "dissociative adsorption, as the reaction changes (crystal: InAs; face: (001)-β2(2×4); cover of the other sites: none; at a threefold atom at the trench's edge and the dimer atom that it bears (bare In and bare As))", "what_changes": "the reaction", "here": "H₂O(g) → OH* + H*"}, {"series": "dissociative adsorption, as the site changes (reaction: H₂O(g) → OH* + H*; crystal: InAs; face: (001)-β2(2×4); cover of the other sites: none)", "what_changes": "the site", "here": "at a threefold atom at the trench's edge and the dimer atom that it bears (bare In and bare As)"}], "method": {"slab": "The slab has 7 atomic layers, and was built at the bulk's r²SCAN+rVV10 lattice constants. Its lowest two layers are held, as is the underside's ending of H on three dangling bonds in four. The top's reconstruction and cover were chosen, and weren't tested against others. For this record DFT relaxed all but the 56 held atoms of the slab's 124 (In₄₄As₅₆H₂₄), in a periodic cell of 17.20 by 17.20 Å at 90° (2.96 nm²) that is 25 Å high.", "dft": "Plane-wave PAW DFT in our DFT code, with a cutoff of 540 eV (around which the plane waves fade out), the single k-point (0.25, 0.25), Gaussian smearing of 0.02 eV and a dipole correction. Each gas is one molecule in a box, at the same cutoff. Structures were converged on r²SCAN+rVV10's own forces, to 0.03 eV/Å unless a doubt says otherwise, by our optimiser, in which a learned potential only chooses the next point. Each energy is then a single point with a search for lower electronic states, magnetic ones included. The values in HSE06-D3(BJ), rev-vdW-DF2 and RPBE are such single points on r²SCAN+rVV10's structures, and not those methods' own minima or saddles. RPBE has no dispersion term, so can put a state that dispersion binds, as it does a large adsorbed molecule, far too high.", "search": "Paths were searched with the potential PET-MAD (PET-MAD-S 1.6, learned from r²SCAN without spin), with D3(BJ) added. From 2 choices of reacting atoms it relaxed 99 poses with the bonds half made, tried to climb from 16 of them to saddles, and drove the bonds from 10 other starts, and found 16 paths, repeats included. The choices were of these sorts: OH goes to the In atom and H to the As atom; OH goes to the As atom and H to the In atom. 3 of the lowest paths were then tried in DFT. The record gives one that runs downhill from the gas if there is one, and otherwise the lowest, preferring those without side reactions. Each saddle has a negative curvature in DFT, and was followed down on both sides. A lower path, or another reaction altogether, may exist. Any barrier between the gas and the path's start wasn't searched for in DFT.", "zero_point_terms": "They are harmonic, from the vibrations of 9 atoms at and around the reacting bonds, with all the others held. Each is for r²SCAN+rVV10's own states, and needn't suit a method whose value is between others.", "warnings": "The optimiser's points go through the program's interface for dynamics, which can warn of a trajectory's energy whenever the search jumps to an unrelated structure. A real change of electronic state at a given structure shows against its single point, and is then listed as a doubt."}, "known_errors": ["This sort of step missed our check against measurements. Against 3 measured activation energies of hydrides' and HCl's sticking on Si(001) and Ge(001), with zero-point terms added and the lowest of our mechanisms for each, r²SCAN+rVV10 was off by 0.33 eV on average (98% of their mean size), and too low in each. On the same structures the error was 0.26 eV (77%) in HSE06-D3(BJ), 0.21 eV (62%) in rev-vdW-DF2, 0.19 eV (57%) in RPBE. An apparent activation energy of sticking is only a rough measure of the saddle's energy from the gas.", "In 94 random steps of this kind, a second search with two to four times the tries found a path more than 0.1 eV lower, or one with no barrier, in 6, where barriers averaged 1.0 eV. Six slower ones hadn't ended, and neither search can find a mechanism that wasn't among its routes.", "On our structures, mostly of non-metals, VASP's single points repeated 133 of r²SCAN+rVV10's barriers to 0.008 eV on average (1% of their mean size), and 159 reaction energies to 0.012 eV (1%). A finer k-mesh moved such values by under 0.01 eV on average (under 1%), and by 0.17 eV at most.", "Energies are electronic ones, extrapolated to no smearing, with no zero-point, thermal or entropy terms and no spin–orbit coupling. They hold for this slab and coverage, and the slab's size wasn't varied for this case."], "reacting_bonds": {"site_and_mechanism": "OH goes to the In atom and H to the As atom", "bonds_to_form": ["O125–In14", "H126–As4"], "bonds_to_break": ["O125–H126"]}, "outcome": "One saddle was found on the path.", "values": [{"quantity": "barrier", "definition": "The energy of the saddle less that of the adsorbed complex. The path itself starts 0.19 eV above the latter, and no barrier between those two was calculated.", "eV": {"r²SCAN+rVV10": 1.38, "HSE06-D3(BJ)": 1.46, "rev-vdW-DF2": 1.31, "RPBE": 1.29}, "agreement": "The slab's 3 methods with dispersion span 0.15 eV, or 11% of r²SCAN+rVV10's value.", "zero_point_term_to_add_eV": {"r²SCAN+rVV10": -0.17}}, {"quantity": "saddle's energy from the gas", "definition": "The energy of the saddle less that of the reactants apart. It's negative where the saddle lies below the gas's level.", "eV": {"r²SCAN+rVV10": 0.55, "HSE06-D3(BJ)": 0.69, "rev-vdW-DF2": 0.68, "RPBE": 1.0}, "agreement": "The slab's 3 methods with dispersion agree on the sign, and span 0.14 eV, or 25% of r²SCAN+rVV10's value. RPBE, without dispersion, has the same sign as r²SCAN+rVV10.", "zero_point_term_to_add_eV": {"r²SCAN+rVV10": -0.09}}, {"quantity": "reverse barrier", "definition": "The energy of the saddle less that of the path's end.", "eV": {"r²SCAN+rVV10": 0.75, "HSE06-D3(BJ)": 0.82, "rev-vdW-DF2": 0.69, "RPBE": 0.76}, "agreement": "The slab's 3 methods with dispersion span 0.13 eV, or 17% of r²SCAN+rVV10's value.", "zero_point_term_to_add_eV": {"r²SCAN+rVV10": -0.06}}, {"quantity": "adsorption energy", "definition": "The energy of the adsorbed complex less that of the reactants apart. It's negative where the gas binds, before it reacts. Only places near the reacting sites were searched.", "eV": {"r²SCAN+rVV10": -0.83, "HSE06-D3(BJ)": -0.77, "rev-vdW-DF2": -0.62, "RPBE": -0.28}, "agreement": "The slab's 3 methods with dispersion agree on the sign, and span 0.21 eV, or 25% of r²SCAN+rVV10's value. RPBE, without dispersion, has the same sign as r²SCAN+rVV10.", "zero_point_term_to_add_eV": {"r²SCAN+rVV10": 0.08}}, {"quantity": "reaction energy", "definition": "The energy of the path's end less that of the reactants apart. It's negative where the step releases energy. The product is the minimum in which this path ends, and may not be the lowest.", "eV": {"r²SCAN+rVV10": -0.2, "HSE06-D3(BJ)": -0.14, "rev-vdW-DF2": 0.0, "RPBE": 0.24}, "agreement": "The slab's 3 methods with dispersion span 0.20 eV, or 100% of r²SCAN+rVV10's value. RPBE, without dispersion, has the opposite sign to r²SCAN+rVV10.", "zero_point_term_to_add_eV": {"r²SCAN+rVV10": -0.03}}], "rate_constants": {"about": "log₁₀ of rates in s⁻¹ over one saddle at one site, by harmonic transition-state theory. Each takes its method's energies, and r²SCAN+rVV10's quantum vibrations of the atoms that the zero-point terms cover, with those under 50 cm⁻¹ raised to that. The spread is that of the methods with dispersion. It isn't the whole error, since tunnelling, other paths, anharmonic motion and the other atoms' entropy are left out. None is given where a barrier is too low for the theory, or from a molecule that the method binds by under 3kT. They haven't been checked against measurements, and aren't rates of growth or etching.", "tables": [{"of": "From the gas over the saddle. It's for a free site and an ideal gas at 1 Torr, and holds while adsorbed molecules mostly desorb again. None is given where they would mostly fill the site.", "rates": [{"celsius": 400, "log10_per_second": {"r²SCAN+rVV10": -0.8, "HSE06-D3(BJ)": -1.9, "rev-vdW-DF2": -1.9, "RPBE": -4.2}, "spread_in_decades": 1.1}, {"celsius": 550, "log10_per_second": {"r²SCAN+rVV10": -0.1, "HSE06-D3(BJ)": -1.0, "rev-vdW-DF2": -1.0, "RPBE": -2.9}, "spread_in_decades": 0.9}, {"celsius": 700, "log10_per_second": {"r²SCAN+rVV10": 0.4, "HSE06-D3(BJ)": -0.3, "rev-vdW-DF2": -0.3, "RPBE": -2.0}, "spread_in_decades": 0.7}]}, {"of": "From the adsorbed complex over the saddle. The molecule can desorb instead, so this doesn't rank gases by how readily they react.", "rates": [{"celsius": 400, "log10_per_second": {"r²SCAN+rVV10": 3.5, "HSE06-D3(BJ)": 2.9, "rev-vdW-DF2": 4.1, "RPBE": 4.2}, "spread_in_decades": 1.2}, {"celsius": 550, "log10_per_second": {"r²SCAN+rVV10": 5.2, "HSE06-D3(BJ)": 4.7, "rev-vdW-DF2": 5.6, "RPBE": null}, "spread_in_decades": 0.9}, {"celsius": 700, "log10_per_second": {"r²SCAN+rVV10": 6.4, "HSE06-D3(BJ)": 6.0, "rev-vdW-DF2": 6.7, "RPBE": null}, "spread_in_decades": 0.7}]}, {"of": "Backwards from the path's end over the saddle.", "rates": [{"celsius": 400, "log10_per_second": {"r²SCAN+rVV10": 7.2, "HSE06-D3(BJ)": 6.6, "rev-vdW-DF2": 7.6, "RPBE": 7.1}, "spread_in_decades": 1.0}, {"celsius": 550, "log10_per_second": {"r²SCAN+rVV10": 8.1, "HSE06-D3(BJ)": 7.7, "rev-vdW-DF2": 8.5, "RPBE": 8.1}, "spread_in_decades": 0.8}, {"celsius": 700, "log10_per_second": {"r²SCAN+rVV10": 8.8, "HSE06-D3(BJ)": 8.4, "rev-vdW-DF2": 9.1, "RPBE": 8.8}, "spread_in_decades": 0.7}]}]}, "states": {"about": "All of these are r²SCAN+rVV10's, unless a key names another method. An atom's number is its place in the cell, and a bonded neighbour is any atom within about 1.3 times the sum of the covalent radii, which at a saddle can be a mere contact. Energies count from the surface before the step, with any arriving gas far away. An imaginary wavenumber is from DFT's curvature along a direction that the optimiser's model gave, so its size is a lower limit. Stiff vibrations are the harmonic ones above 1300 cm⁻¹, of the atoms around the reacting bonds alone. Bader's charges are left out where their basins were doubtful, and on a slab with covalent bonds between like atoms, where their signs can mislead. Löwdin's are on another scale, and are too positive by the electrons that their orbitals miss, as their mean shows. A slab's gap and edges are those of the whole thin slab at its k-points, surface states and underside included, so they aren't the material's own. Those points omit Γ, so they can overstate even the slab's gap, and serve only to compare states. Where a molecule has no bound empty level, its LUMO is a state of its box. The dipole is the whole cell's, and is positive where its positive end is on top.", "in_order": [{"state": "the surface before the step", "is": "a minimum", "bonded_neighbours_Å": {"As4": "As6 2.48, In14 2.59, In13 2.71", "In14": "As4 2.59, As31 2.61, As27 2.65"}, "loewdin_charges_e": {"As4": -0.12, "In14": 0.36, "mean of all atoms": 0.03}, "gap_eV": {"r²SCAN+rVV10": 1.1, "HSE06-D3(BJ)": 1.47}, "band_edges_from_the_vacuum_eV": {"r²SCAN+rVV10": {"highest_filled": -5.26, "lowest_empty": -4.15}, "HSE06-D3(BJ)": {"highest_filled": -5.45, "lowest_empty": -3.98}}, "dipole_e_Å": -0.65}, {"state": "the arriving gas", "is": "a molecule of H₂O", "lengths_Å": {"O125–H126": 0.96}, "stiff_vibrations_per_cm": [1642, 3812, 3915], "bonded_neighbours_Å": {"O125": "H126 0.96, H127 0.96", "H126": "O125 0.96"}, "loewdin_charges_e": {"O125": -0.73, "H126": 0.43, "mean of all atoms": 0.04}, "homo_lumo_gap_eV": {"r²SCAN+rVV10": 7.22, "HSE06-D3(BJ)": 7.97}}, {"state": "the adsorbed complex", "is": "a minimum off the path, the lowest that was found with the gas whole, which may lie at another site", "energy_eV": -0.83, "lengths_Å": {"O125–H126": 0.97, "O125–In11": 2.38, "H126–In11": 2.89}, "stiff_vibrations_per_cm": [1623, 3600, 3662], "bonded_neighbours_Å": {"In11": "O125 2.38, As2 2.61, As23 2.62, As27 2.67", "O125": "H126 0.97, H127 0.97, In11 2.38", "H126": "O125 0.97"}, "loewdin_charges_e": {"In11": 0.43, "O125": -0.63, "H126": 0.42, "mean of all atoms": 0.03}, "gap_eV": {"r²SCAN+rVV10": 1.12, "HSE06-D3(BJ)": 1.49}, "dipole_e_Å": -0.65, "other_bonds_since_the_reactants": "In11–O125 formed"}, {"state": "the path's start", "is": "a minimum", "energy_eV": -0.64, "lengths_Å": {"O125–In14": 2.42, "H126–As4": 3.9, "O125–H126": 0.96}}, {"state": "the saddle", "is": "a saddle", "energy_eV": 0.55, "lengths_Å": {"O125–In14": 2.11, "H126–As4": 1.64, "O125–H126": 1.55}, "angles_deg": {"H126–O125–In14": 83, "O125–H126–As4": 135}, "imaginary_wavenumber_per_cm": 784, "stiff_vibrations_per_cm": [1363, 3796], "bonded_neighbours_Å": {"As4": "H126 1.64, As6 2.46, In14 2.67, In13 2.72", "In14": "O125 2.11, As31 2.62, As27 2.66, As4 2.67", "O125": "H127 0.96, In14 2.11", "H126": "As4 1.64"}, "loewdin_charges_e": {"As4": -0.11, "In14": 0.55, "O125": -0.76, "H126": 0.18, "mean of all atoms": 0.03}, "gap_eV": {"r²SCAN+rVV10": 1.13, "HSE06-D3(BJ)": 1.49}, "dipole_e_Å": -0.62}, {"state": "the path's end", "is": "a minimum", "energy_eV": -0.2, "lengths_Å": {"O125–In14": 2.01, "H126–As4": 1.51, "O125–H126": 4.11}, "stiff_vibrations_per_cm": [2193, 3828], "bonded_neighbours_Å": {"As4": "H126 1.51, As6 2.47, In14 2.70, In13 2.71", "In14": "O125 2.01, As31 2.63, As27 2.67, As4 2.70", "O125": "H127 0.96, In14 2.01", "H126": "As4 1.51"}, "loewdin_charges_e": {"As4": 0.04, "In14": 0.61, "O125": -0.79, "H126": 0.05, "mean of all atoms": 0.03}, "gap_eV": {"r²SCAN+rVV10": 1.13, "HSE06-D3(BJ)": 1.5}, "dipole_e_Å": -0.61}]}, "structures": {"about": "Positions in Å of the reacting groups and the atoms that hold them, with the vacuum along +z. The slab is periodic in its plane, so two bonded atoms may be printed a cell apart. The minima and saddles are r²SCAN+rVV10's.", "the path's start": "As4 8.68 7.32 16.24; As6 8.67 9.81 16.26; In13 6.58 6.69 14.67; In14 10.35 6.60 14.38; As27 10.87 4.27 13.19; As31 10.94 8.59 12.79; O125 12.48 6.42 15.51; H126 12.47 6.43 16.48; H127 12.99 5.65 15.25", "the saddle": "As4 8.49 7.50 16.03; As6 8.62 9.94 16.26; In13 6.35 6.63 14.59; In14 10.44 6.60 14.43; As27 10.88 4.28 13.21; As31 10.98 8.61 12.83; O125 11.28 6.59 16.37; H126 9.83 6.93 16.79; H127 11.74 5.81 16.71", "the path's end": "As4 8.66 7.47 15.79; As6 8.65 9.90 16.23; In13 6.38 6.66 14.56; In14 10.88 6.59 14.52; As27 10.88 4.26 13.21; As31 10.94 8.58 12.80; O125 12.49 6.71 15.73; H126 8.68 7.02 17.23; H127 12.97 5.88 15.79"}, "run_times": ["relaxations with the learned potential PET-MAD and D3(BJ) (124 atoms): 26 s on 8 vCPUs (AMD EPYC).", "search for the step's paths with the learned potential PET-MAD and D3(BJ) (127 atoms): 2,205 s on 16 vCPUs (Intel Xeon).", "r²SCAN+rVV10 relaxation in our DFT code, with the learned potential PET-MAD choosing the steps, 4 runs (124 to 127 atoms): 135 to 305 s each on 16 vCPUs (AMD EPYC, Intel Xeon).", "r²SCAN+rVV10 single point in our DFT code, with a search for lower electronic states, 7 runs (124 to 127 atoms): 210 to 423 s each on 16 vCPUs (AMD EPYC, Intel Xeon).", "r²SCAN+rVV10 relaxation of a molecule in our DFT code, with the learned potential PET-MAD choosing the steps (3 atoms): 17 s on 8 vCPUs (AMD EPYC).", "r²SCAN+rVV10 single point of a molecule in our DFT code, with a search for lower electronic states (3 atoms): 13 s on 8 vCPUs (AMD EPYC).", "r²SCAN+rVV10 search for saddles and their ends in our DFT code, with the learned potential PET-MAD choosing the steps (127 atoms): 1,953 s on 16 vCPUs (AMD EPYC).", "rev-vdW-DF2 single point of a molecule in our DFT code, with a search for lower electronic states (3 atoms): 9 s on 8 vCPUs (AMD EPYC).", "RPBE single point of a molecule in our DFT code, with a search for lower electronic states (3 atoms): 5 s on 8 vCPUs (AMD EPYC).", "HSE06-D3(BJ) single point of a molecule in our DFT code, with a search for lower electronic states (3 atoms): 10 s on 8 vCPUs (AMD EPYC).", "rev-vdW-DF2 single point in our DFT code, with a search for lower electronic states (124 atoms): 152 s on 16 vCPUs (AMD EPYC).", "RPBE single point in our DFT code, with a search for lower electronic states (124 atoms): 215 s on 16 vCPUs (Intel Xeon).", "HSE06-D3(BJ) single point in our DFT code, with a search for lower electronic states (124 atoms): 46 s on one H100.", "rev-vdW-DF2 single points on 3 structures in our DFT code, with a search for lower electronic states (127 atoms): 1,268 s on 16 vCPUs (Intel Xeon).", "RPBE single points on 3 structures in our DFT code, with a search for lower electronic states (127 atoms): 563 s on 16 vCPUs (Intel Xeon).", "HSE06-D3(BJ) single points on 3 structures in our DFT code, with a search for lower electronic states (127 atoms): 149 s on one H100.", "r²SCAN+rVV10 force constants by finite differences in our DFT code, 4 runs (124 to 127 atoms): 1,529 to 3,230 s each on 16 vCPUs (Intel Xeon).", "r²SCAN+rVV10 force constants by finite differences in our DFT code (3 atoms): 33 s on 8 vCPUs (AMD EPYC)."]}